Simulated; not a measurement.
{"formula": "SrMoO4", "space_group": "I4_1/a", "property": "relaxed structure and ground state", "method": {"name": "PBE0", "program": "dft", "in_general": "The crystal is relaxed with density functional theory in a plane-wave PAW code, using PBE0, a hybrid functional with a quarter of exact exchange, with spin. DFT starts from a learned potential's guess (PET-MAD or PET-OMat) where that lies near the starting structure, and from the starting structure too where the guess goes far. A few collinear magnetic orders are tried wherever a moment survives, and the relaxation keeps the starting symmetry unless such an order lowers it. All this is at 0 K, for perfectly ordered crystals, without zero-point energy, spin–orbit coupling, a Hubbard U or long-range dispersion forces. Here r²SCAN relaxes each crystal first and searches its magnetic orders. PBE0 then relaxes it again on a coarser k-mesh, and its energy is corrected to the usual mesh by the change that r²SCAN shows between the two. In HSE06, where we tested it, that leaves an error of about 2 meV per atom in an insulator, and up to 20 in a metal. Where both functionals give a crystal no moments and a gap of over 0.15 eV, and r²SCAN shows that the coarser mesh displaces its structure, that is corrected in the same way."}, "structure": {"origin_choice": 2, "cell": {"a": 5.418, "c": 12.043}, "sites": [["Sr", "4a", 0, 0.25, 0.125], ["Mo", "4b", 0, 0.25, 0.625], ["O", "16f", 0.134, 0.0142, 0.7055]], "relaxed_in": "PBE0", "starting_structure": "a measured one from the Crystallography Open Database", "before_relaxation": {"space_group": "I4_1/a", "origin_choice": 2, "cell": {"a": 5.395, "c": 12.026}, "sites": [["Sr", "4a", 0, 0.25, 0.125], ["Mo", "4b", 0, 0.25, 0.625], ["O", "16f", 0.1354, 0.0127, 0.7067]]}}, "values": {"volume_Å3_per_atom": 14.73, "density_g_per_cm3": 4.65, "formation_energy_eV_per_atom": -2.59, "band_gap_eV": 6.19, "least_direct_gap_eV": 6.19, "magnetic_order": "none"}, "measured": ["Measured at an unlisted temperature: a = 5.395 Å and c = 12.026 Å (Bernuy-Lopez et al., Chemistry of Materials, 2007; COD 4001303). The relaxed volume is 1.0% larger. In the measured cell, the relaxed fractional coordinates put every atom within 0.02 Å of its measured place."], "notes_on_the_results": {"notes": ["Relaxed SrMoO₄: space group I4_1/a, 12 atoms in the primitive cell, 14.73 Å³ per atom, 4.65 g/cm³", "Neighbours: Sr has 8 O (4 at 2.60 and 4 at 2.63 Å) [SrO₈ triangular dodecahedron]. Mo has 4 O at 1.76 Å [MoO₄ tetrahedron]. O has 1 Mo at 1.76 Å and 2 Sr at 2.60 and 2.63 Å. The shortest Sr–Mo distance is 3.83 Å.", "Formation energy: −2.590 eV per atom, from fcc Sr (space group Fm-3m), bcc Mo (space group Im-3m) and O₂ molecules.", "Magnetism: no moments.", "r²SCAN had relaxed the crystal to 14.62 Å³ per atom.", "Band gap (PBE0): 6.19 eV, direct, at Γ. On this structure r²SCAN's gap is 4.32 eV, and direct."]}, "run_times": {"this_calculation": ["r²SCAN single point, 4 runs (12 atoms): from 6 s to 16 s (both of those: 200 k-points) on 4 vCPUs (Intel Xeon), summing to 42 s.", "r²SCAN relaxation (12 atoms, 75 k-points, 5 steps): 14 s on 4 vCPUs (Intel Xeon).", "PBE0 relaxation (12 atoms, 16 k-points, 5 steps): 37 s on 16 vCPUs (Intel Xeon).", "r²SCAN single point with band energies, 2 runs (12 atoms, 75 k-points): 3 s (bands at 3 k-points) and 6 s (bands at 49 k-points) on 4 vCPUs (Intel Xeon).", "PBE0 single point with band energies (12 atoms, 32 k-points, bands at 2 k-points): 2.4 min on 16 vCPUs (Intel Xeon).", "Together these used 52 vCPU-minutes."]}}